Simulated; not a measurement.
{"material": "amorphous As₁₃Se₅₆S₃₁", "family": "infrared chalcogenide glasses", "design": {"base": "Se", "second": "As", "second_percent": 13, "third": "S", "third_percent": 31, "fourth": null, "fourth_percent": 0}, "nominal_atomic_percent": {"As": 13.0, "S": 31.0, "Se": 56.0}, "method": "One cell of this glass, which learned potentials quenched from the melt and DFT then relaxed. One cell's values scatter about the glass's. The melts were cooled under a load, which was chosen to bring six trial glasses near their measured densities. So fast a quench leaves more disorder than a real glass has, and the composition may really crystallise or unmix. VASP then calculated the cells in r²SCAN+rVV10 at one k-point, without spin. A cell counts as relaxed if no force is over 0.15 eV/Å. A learned potential proposes how the ions follow a strain or a field, and directions in which it slides are pinned. That can leave one cell's modulus a fifth too high. The moduli are Voigt's averages, an upper bound. Neighbours are counted within 0.4 Å of the sum of their covalent radii but not across four-membered rings, and their means are over the atoms. The mean bond length averages each kind of bond's median. The formation energy is from the elements' crystals and molecules, whose runs had their own cutoff and k-meshes, with no correction. The electrons' responses are plain r²SCAN's. The spectrum is of independent electrons on a finer mesh, with the empty bands raised by HSE06's shift. Tauc's line is fitted where α is 100,000 to 400,000 per cm. The index is at 1550 nm, from that spectrum alone. The index leaves out the defects' absorption, below the Tauc gap or under 0.25 eV in r²SCAN. A nearly gapless cell's index can be a fifth from the others'.", "check_against_measurements": {"summary": "Against measurements on chalcogenide films and glasses, this method's mean error, and its root-mean-square error in a change, were: density 3% low and 4% (32 cases, and 1 with no value); Young's modulus 14% low and 20% (32 cases); index 7% high and 11% (18 cases); dielectric constant κ 4% high and 24% (8 cases, and 2 with no value); Tauc gap 22% low and 29% (27 cases). Over amorphous materials of all sorts, they were 1% high and 2% for 50 bond lengths, and 1% high and 13% for 53 coordination numbers. Between like materials the Tauc gap did no better than predicting no change. There were too few cases to judge dielectric constant κ. No formation energy or thermal conductivity was compared.", "properties": {"density": {"bar": "met", "least_change_taken_as_resolved": "10%"}, "Young's modulus": {"bar": "missed, with an error in a change of 20%, against a bar of 13% and 44% for predicting no change", "least_change_taken_as_resolved": "22%"}, "refractive index": {"bar": "missed, with an error in a change of 11%, against a bar of 3.5% and 22% for predicting no change", "least_change_taken_as_resolved": "13%"}, "mean bond length": {"bar": "missed, with an error in a change of 2.7% among films, against a bar of 2% and 22% for predicting no change", "least_change_taken_as_resolved": "4%"}, "mean coordination number": {"bar": "missed, with an error in a change of 13% (15% among films), against a bar of 10% and 69% for predicting no change", "least_change_taken_as_resolved": "17%"}}, "failed": {"Tauc gap, between like materials": "an error in a change of 29%, against a bar of 9% and 24% for predicting no change"}}, "atoms_in_the_cell": {"As": 12, "S": 30, "Se": 54}, "density_g_per_cm3": 3.598, "youngs_modulus_gpa": 12.245, "mean_coordination": 2.125, "mean_bond_length_angstrom": 2.293, "formation_energy_ev_per_atom": 0.054, "static_dielectric_constant": 7.108, "refractive_index": 2.496, "tauc_gap_ev": 1.793, "bulk_modulus_gpa": 8.989, "shear_modulus_gpa": 4.81, "electronic_dielectric_constant": 6.122, "hse06_gap_between_levels_at_gamma_ev": 1.914, "failures": [], "structure_from_the_learned_potential": {"cubic_cell_side_angstrom": 14.156, "positions_angstrom": {"As": [[3.726, 7.006, 4.595], [7.022, 2.136, 9.212], [9.3, 3.592, 0.177], [12.641, 3.84, 13.463], [0.686, 5.789, 11.419], [8.107, 10.646, 4.297], [13.772, 3.284, 8.562], [1.799, 1.775, 6.416], [11.324, 8.989, 4.988], [1.016, 7.178, 1.501], [5.44, 1.299, 5.833], [13.192, 0.491, 0.651]], "S": [[1.627, 4.042, 5.947], [8.336, 0.381, 8.689], [11.71, 12.878, 0.483], [8.703, 10.963, 1.068], [11.328, 3.483, 6.327], [9.781, 11.08, 2.804], [2.538, 1.269, 4.327], [0.25, 10.805, 10.865], [7.005, 9.54, 10.991], [7.575, 12.653, 12.24], [12.096, 7.461, 6.482], [0.733, 12.815, 4.434], [11.695, 14.099, 8.669], [4.261, 2.371, 4.228], [2.277, 3.075, 1.304], [0.76, 5.544, 3.063], [0.952, 8.623, 7.378], [8.278, 12.623, 5.36], [14.083, 7.511, 5.975], [14.044, 2.384, 10.626], [3.278, 13.357, 1.76], [11.52, 6.683, 11.413], [1.368, 13.807, 9.799], [9.897, 7.691, 12.016], [6.145, 3.407, 12.342], [12.46, 10.75, 7.795], [0.479, 3.799, 2.064], [7.38, 3.494, 4.467], [1.678, 12.511, 0.849], [4.739, 5.583, 5.983]], "Se": [[1.969, 1.819, 10.188], [12.763, 12.957, 3.931], [4.7, 10.231, 1.143], [2.76, 4.676, 12.035], [0.982, 9.337, 2.637], [3.401, 7.055, 0.949], [1.54, 9.524, 12.088], [2.088, 2.766, 13.289], [12.253, 1.096, 3.834], [10.565, 1.627, 5.415], [3.956, 12.506, 11.935], [4.126, 10.217, 3.432], [5.171, 12.512, 0.868], [0.334, 5.529, 8.99], [11.304, 4.394, 1.215], [7.918, 2.422, 11.428], [2.122, 10.257, 6.48], [6.925, 2.248, 2.657], [11.009, 7.337, 3.175], [5.519, 6.2, 9.579], [7.654, 5.639, 4.149], [11.626, 9.337, 9.25], [1.066, 12.385, 6.571], [11.355, 3.521, 8.547], [10.271, 7.87, 0.127], [7.631, 5.186, 0.89], [3.201, 12.673, 9.68], [12.258, 10.48, 11.221], [7.8, 5.699, 9.433], [6.743, 5.441, 12.874], [11.83, 1.544, 13.129], [10.048, 0.101, 10.105], [0.833, 13.829, 13.414], [11.158, 4.475, 11.599], [4.261, 5.706, 2.612], [2.889, 5.217, 7.269], [6.441, 12.324, 6.542], [5.292, 8.111, 8.225], [5.868, 13.911, 11.695], [8.919, 1.684, 1.642], [2.091, 7.668, 10.765], [4.794, 13.232, 5.158], [9.121, 9.107, 5.903], [13.747, 7.063, 13.944], [8.209, 11.335, 10.564], [5.46, 8.689, 4.588], [12.738, 10.995, 0.196], [5.088, 9.731, 9.924], [10.072, 5.567, 4.325], [11.07, 12.394, 7.389], [8.251, 8.806, 0.748], [3.894, 1.725, 7.595], [12.926, 9.931, 2.371], [8.003, 3.953, 7.909]]}}, "structure_relaxed_by_dft": {"cubic_cell_side_angstrom": 14.139, "positions_angstrom": {"As": [[3.793, 6.96, 4.408], [7.157, 2.183, 8.862], [9.155, 3.488, 0.026], [12.496, 3.696, 13.513], [0.903, 5.675, 11.716], [7.96, 10.696, 4.318], [14.003, 3.299, 8.781], [1.696, 1.845, 6.442], [11.092, 8.874, 5.091], [0.951, 7.292, 1.61], [5.322, 1.35, 5.805], [12.99, 0.256, 0.472]], "S": [[1.489, 4.127, 5.986], [8.424, 0.342, 8.584], [11.504, 12.611, 0.326], [8.465, 10.763, 1.068], [11.935, 3.572, 6.186], [9.604, 10.938, 2.753], [2.412, 1.249, 4.372], [0.818, 10.755, 10.815], [7.139, 9.677, 11.097], [7.622, 12.861, 12.307], [11.785, 7.513, 6.792], [0.687, 12.595, 4.322], [11.815, 0.159, 8.532], [4.108, 2.362, 4.181], [2.043, 3.014, 1.589], [0.772, 5.646, 3.193], [0.66, 8.613, 7.655], [8.27, 12.654, 5.404], [13.769, 7.376, 6.348], [0.009, 2.305, 10.827], [3.069, 13.454, 1.578], [11.713, 6.692, 11.547], [1.541, 13.762, 9.672], [10.145, 7.792, 12.129], [6.08, 3.637, 11.809], [12.453, 10.863, 7.862], [0.287, 3.956, 2.204], [7.267, 3.293, 4.275], [1.511, 12.469, 0.759], [4.732, 5.498, 5.806]], "Se": [[2.085, 1.709, 10.448], [12.691, 12.831, 3.838], [4.44, 10.268, 1.124], [2.886, 4.38, 12.305], [0.812, 9.408, 2.846], [3.312, 7.175, 0.868], [1.793, 9.458, 12.307], [1.967, 2.598, 13.577], [12.28, 1.026, 3.693], [10.813, 1.846, 5.327], [4.082, 12.488, 11.805], [4.051, 10.204, 3.458], [4.992, 12.524, 0.837], [0.62, 5.529, 9.299], [11.09, 4.297, 1.212], [7.935, 2.606, 11.079], [1.959, 10.04, 6.592], [6.771, 2.051, 2.489], [10.959, 7.076, 3.402], [5.854, 6.177, 9.333], [7.537, 5.456, 3.879], [11.66, 9.83, 9.651], [1.052, 12.222, 6.475], [11.648, 3.716, 8.379], [10.195, 7.735, 0.298], [7.395, 5.003, 0.679], [3.452, 12.763, 9.511], [12.827, 11.154, 11.216], [8.142, 5.693, 9.086], [6.8, 5.548, 12.583], [11.59, 1.444, 13.038], [10.157, 0.334, 9.99], [0.601, 13.571, 13.164], [11.2, 4.502, 11.57], [4.254, 5.699, 2.383], [2.905, 5.328, 7.118], [6.435, 12.419, 6.627], [5.547, 8.201, 8.171], [5.867, 14.061, 11.738], [8.773, 1.545, 1.45], [2.42, 7.524, 11.166], [4.715, 13.21, 5.255], [8.835, 9.009, 5.858], [13.58, 7.114, 14.106], [8.291, 11.515, 10.686], [5.527, 8.648, 4.378], [12.604, 10.739, 0.185], [5.24, 9.703, 9.972], [9.832, 5.452, 4.622], [11.171, 12.558, 7.336], [8.1, 8.56, 0.785], [3.802, 1.872, 7.583], [12.715, 9.836, 2.431], [8.2, 3.981, 7.51]]}}, "run_times": ["melt and quench on a learned NEP in LAMMPS, and an anneal on PET-MAD-S 1.6, 6 runs (96 to 104 atoms): 1,186 to 1,698 s each on 4 vCPUs (AMD EPYC).", "r²SCAN+rVV10 relaxation in VASP, 6 runs (96 to 104 atoms): 786 to 2,395 s each on 16 vCPUs (AMD EPYC, Intel Xeon).", "r²SCAN response to a field in VASP, 3 runs (96 to 104 atoms): 958 to 2,247 s each on 16 vCPUs (AMD EPYC, Intel Xeon).", "r²SCAN+rVV10 force constants in VASP, 3 runs (96 to 104 atoms): 503 to 1,026 s each on 16 vCPUs (AMD EPYC, Intel Xeon).", "r²SCAN+rVV10 elastic constants in VASP, 6 runs (96 to 104 atoms): 847 to 1,847 s each on 16 vCPUs (AMD EPYC, Intel Xeon).", "HSE06 levels in VASP, 4 runs (96 to 104 atoms): 176 to 286 s each on 16 vCPUs (AMD EPYC, Intel Xeon).", "r²SCAN optical spectrum in VASP, 4 runs (96 to 104 atoms): 466 to 1,020 s each on 16 vCPUs (AMD EPYC).", "r²SCAN response to a field in VASP, with no result: 144 s on 16 vCPUs (AMD EPYC)."]}